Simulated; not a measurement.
{"material": "amorphous SiO₂/largely crystalline HfO₂ with an oxide layer of 75% Ge and 25% Pr", "family": "dipole layers between amorphous silica and largely crystalline hafnia", "design": {"dopant": "Ge", "codopant": "Pr", "share": 25}, "added_cations_1e14_per_cm2": {"Ge": 5.44, "Pr": 1.81}, "method": "Learned potentials made this structure. NEP89 quenched the two films, and PET-MAD relaxed them, and then, with every mass set to 25 u, melted the middle of the stack at 5000 K, held it at 3200 K for 4.5 ps, cooled it to 1400 K in 9 ps and then to 100 K, and relaxed it. r²SCAN in our DFT code at 500 eV (PAW, Γ point, dipole correction) then relaxed it for up to 12 steps, towards 0.12 eV/Å. Atoms tagged 0 stayed where the potentials put them, and those tagged 2 moved as one body. The undoped stacks' and crystalline oxides' values were calculated beforehand in our DFT code, with the same PAW files. A threshold shift is the vacuum step of a blank, which is the same stack with a layer of HfO₂, less this stack's. The learned potential is poor for open 4f shells, so it melted La in place of Pr, and only the DFT relaxation tells the two apart. There Pr is trivalent, with its 4f electrons held in the core, so their levels are left out of the gap.", "check_against_measurements": "This method missed its check: for six elements, differences between mean shifts were 0.32 V off, where 0.25 was allowed and predicting no change gives 0.44. That supports a large change's direction, and not its size. The other quantities are unchecked. No measured shift was compared for Ge. No measured shift was compared for Pr.", "limits": "There is no silicon channel, gate metal or fixed charge, and the layer was put at the interface by hand. The potentials have no explicit long-range electrostatics. PET-MAD's energies favour large dipoles more than r²SCAN's do, so it probably exaggerates differences between layers. The slab's free faces can set its gap. The melt's height is fixed by an assumed volume for each oxide, which the added thickness mostly repeats.", "note": "This is one small glass. Its step scatters from glass to glass by 0.6 to 1.2 V, depending on the layer, so only the mean of many is a prediction. A state's shares are as our DFT code divides it among the atoms, and another division would give other shares.", "caution": "Some of these results are doubtful; see the notes after them.", "zero_of_the_shifts": "The blank only adds HfO₂ to HfO₂, which should shift nothing, yet its vacuum step lies 0.26 ± 0.05 V from that of the stack with no layer, for an unknown cause. So the zero of these shifts is unsure by about that much, and those from the blank were mostly more negative than the measured ones. This layer's mean shift is negative from the blank and positive from the stack with no layer, so the calculation doesn't show which way it moves a threshold.", "threshold_shift_of_all_cells_V": {"mean": -0.194, "standard_error": 0.071, "cells": 126, "mean_from_the_stack_with_no_layer": 0.079}, "r2SCAN": {"vacuum_step_hafnia_less_silica_eV": -0.764, "slab_gap_eV": 3.797, "highest_filled_state_shares": {"O": 0.95, "Si": 0.0, "Hf": 0.05, "Ge": 0.0, "Pr": 0.0}, "lowest_empty_state_shares": {"O": 0.61, "Si": 0.01, "Hf": 0.16, "Ge": 0.16, "Pr": 0.06}, "threshold_shift_V": -0.465, "largest_force_left_eV_per_angstrom": 0.088, "dopants": {"Ge": {"effective_coordination_number": 3.96, "oxygen_bond_angstrom": 1.751, "share_of_its_oxygens_on_Si": 0.24, "share_of_its_oxygens_on_Hf": 0.62}, "Pr": {"effective_coordination_number": 3.97, "oxygen_bond_angstrom": 2.326, "share_of_its_oxygens_on_Si": 0.33, "share_of_its_oxygens_on_Hf": 0.56}}, "Si_O_Si_bridges": 44, "oxygens_on_one_Si": 8, "O_O_bonds": 0}, "structure_from_the_learned_potentials": {"cell_angstrom": [10.5, 10.5, 29.0], "elements": "O Si O O Si Si O O O O O Si O Si O Si O O Si O O O O Si Si O Si O Si O Si O O O Si Si O O Si O O O Si O Si O Si Si Si O O O Si Si O O O Si O O O O O O O Si O O O O O O O O O Hf Hf O O O O O O O O Hf O O O O O O O Hf O O O O O O Hf Hf O O O O Hf O Hf Hf O O O Hf Hf O O O O Hf O O O Hf O Hf O O O Hf Hf Hf O Hf O Hf O Hf Hf Hf Hf O O Hf O O Ge O Ge O Ge O O Pr O O Ge O O Ge O Ge O Pr O O O", "tags": "10000011001001100010110110111100101010111001000100110000111000100000101021221112222212211222121221111221111112211112122111212222222222111122111111111111111111111111111", "positions_angstrom": [[8.369, 9.498, 9.454], [5.124, 1.172, 6.057], [5.323, 3.706, 8.395], [8.865, 1.651, 5.76], [7.66, 2.62, 6.279], [10.136, 1.412, 6.73], [7.302, 4.079, 11.501], [2.609, 7.905, 12.14], [8.237, 4.099, 6.027], [4.528, 6.225, 8.401], [0.103, 8.75, 12.029], [8.641, 9.618, 7.887], [7.549, 8.554, 5.036], [5.353, 0.578, 10.931], [2.957, 2.68, 11.924], [0.167, 6.698, 8.421], [8.772, 8.165, 7.185], [3.753, 8.69, 8.862], [2.94, 10.019, 9.235], [9.89, 0.076, 7.609], [10.008, 4.488, 9.929], [3.934, 0.421, 10.149], [0.75, 8.021, 7.625], [9.727, 7.577, 11.354], [1.67, 9.148, 11.753], [2.434, 0.303, 7.921], [7.252, 8.731, 10.346], [8.149, 7.908, 11.398], [2.241, 3.469, 10.725], [3.226, 4.202, 9.707], [5.025, 7.752, 8.446], [9.002, 6.321, 5.217], [6.114, 1.765, 10.122], [10.246, 2.674, 7.759], [8.352, 2.82, 11.641], [6.013, 2.256, 8.592], [2.053, 10.476, 12.632], [3.163, 4.462, 6.998], [10.16, 2.929, 9.387], [1.495, 4.684, 11.592], [6.279, 9.788, 11.04], [3.552, 1.296, 5.677], [1.809, 5.321, 6.696], [3.935, 3.954, 15.602], [9.44, 5.14, 6.245], [1.423, 5.681, 8.249], [2.34, 0.419, 6.311], [10.349, 4.76, 11.519], [8.935, 7.883, 5.577], [7.305, 10.165, 7.163], [1.715, 9.589, 10.184], [9.688, 3.532, 12.319], [4.047, 4.688, 8.39], [1.264, 8.144, 6.076], [5.156, 1.198, 7.695], [0.493, 4.634, 5.975], [6.279, 7.791, 9.468], [6.353, 4.777, 12.674], [8.947, 2.202, 10.225], [9.471, 5.82, 7.723], [0.996, 1.225, 5.906], [10.416, 8.448, 5.172], [9.958, 6.178, 12.152], [2.024, 6.709, 5.829], [6.22, 2.295, 5.567], [6.49, 9.203, 6.114], [7.465, 2.416, 7.883], [5.609, 8.139, 6.97], [10.259, 7.252, 9.858], [2.268, 9.375, 5.789], [1.143, 2.532, 9.982], [5.518, 10.246, 5.38], [4.432, 5.018, 23.914], [10.254, 5.61, 15.529], [6.917, 10.266, 22.147], [8.392, 3.267, 23.534], [9.459, 6.835, 19.862], [5.526, 8.448, 20.258], [2.29, 5.69, 16.883], [1.667, 3.263, 22.148], [4.434, 8.515, 23.911], [6.914, 3.268, 22.151], [9.639, 3.275, 21.946], [4.435, 1.516, 23.911], [2.816, 1.612, 17.018], [5.802, 5.018, 22.441], [4.392, 10.269, 21.954], [8.82, 7.873, 16.018], [4.494, 6.594, 15.176], [1.667, 6.763, 22.15], [1.992, 1.511, 23.961], [9.687, 1.519, 23.9], [2.597, 6.758, 19.386], [0.553, 5.014, 22.433], [3.422, 1.436, 14.507], [7.246, 8.518, 23.962], [1.991, 5.011, 23.963], [5.755, 0.29, 18.02], [3.48, 9.137, 18.521], [6.431, 8.351, 16.881], [10.006, 3.708, 16.044], [0.556, 8.513, 22.431], [4.388, 6.769, 21.956], [6.943, 6.126, 13.352], [7.865, 5.961, 19.223], [0.607, 3.387, 17.803], [6.544, 7.162, 15.006], [8.349, 3.421, 17.416], [4.76, 10.303, 19.67], [0.557, 1.513, 22.43], [7.247, 1.516, 23.961], [8.734, 8.675, 18.874], [5.741, 1.486, 20.398], [9.752, 10.43, 19.82], [4.612, 3.057, 19.848], [1.992, 8.515, 23.962], [0.461, 1.489, 20.317], [6.916, 6.766, 22.152], [1.669, 10.264, 22.145], [1.485, 5.076, 18.67], [0.087, 6.706, 18.104], [5.378, 4.994, 20.293], [9.685, 5.019, 23.907], [7.329, 1.576, 17.665], [9.687, 8.515, 23.902], [8.393, 6.765, 23.535], [4.387, 3.272, 21.956], [9.639, 6.768, 21.946], [7.245, 5.016, 23.964], [3.137, 3.262, 23.54], [8.393, 10.265, 23.532], [5.804, 1.516, 22.44], [9.642, 10.267, 21.946], [3.139, 10.263, 23.538], [0.389, 8.491, 20.228], [6.926, 4.822, 17.924], [3.347, 1.285, 19.692], [4.534, 6.764, 19.772], [3.139, 6.763, 23.54], [5.805, 8.517, 22.439], [1.684, 1.798, 18.715], [8.303, 1.068, 19.304], [0.258, 5.286, 20.24], [1.627, 8.516, 18.434], [5.769, 8.854, 14.353], [6.212, 3.632, 13.839], [3.251, 1.213, 12.794], [2.781, 3.698, 19.234], [2.747, 2.636, 15.63], [1.19, 8.276, 16.445], [3.954, 5.515, 16.451], [1.196, 3.142, 15.082], [6.456, 1.462, 15.564], [4.908, 10.139, 15.851], [5.853, 3.106, 18.247], [8.826, 2.739, 14.87], [7.258, 2.305, 14.266], [4.912, 5.82, 17.913], [0.809, 10.394, 18.394], [10.389, 7.124, 16.328], [6.99, 5.575, 16.188], [8.017, 8.936, 17.262], [8.393, 0.057, 16.832], [3.171, 6.019, 13.126], [7.745, 1.69, 12.637], [4.93, 0.887, 12.457], [4.865, 5.148, 12.147]]}, "structure_after_r2SCAN": {"cell_angstrom": [10.5, 10.5, 29.0], "elements": "O Si O O Si Si O O O O O Si O Si O Si O O Si O O O O Si Si O Si O Si O Si O O O Si Si O O Si O O O Si O Si O Si Si Si O O O Si Si O O O Si O O O O O O O Si O O O O O O O O O Hf Hf O O O O O O O O Hf O O O O O O O Hf O O O O O O Hf Hf O O O O Hf O Hf Hf O O O Hf Hf O O O O Hf O O O Hf O Hf O O O Hf Hf Hf O Hf O Hf O Hf Hf Hf Hf O O Hf O O Ge O Ge O Ge O O Pr O O Ge O O Ge O Ge O Pr O O O", "tags": "10000011001001100010110110111100101010111001000100110000111000100000101021221112222212211222121221111221111112211112122111212222222222111122111111111111111111111111111", "positions_angstrom": [[8.371, 9.493, 9.453], [5.124, 1.172, 6.057], [5.323, 3.706, 8.395], [8.865, 1.651, 5.76], [7.66, 2.62, 6.279], [10.136, 1.412, 6.73], [7.402, 4.075, 11.512], [2.624, 7.964, 12.04], [8.237, 4.099, 6.027], [4.528, 6.225, 8.401], [0.089, 8.729, 12.014], [8.641, 9.618, 7.887], [7.549, 8.554, 5.036], [5.352, 0.576, 10.939], [2.986, 2.685, 11.937], [0.167, 6.698, 8.421], [8.772, 8.165, 7.185], [3.753, 8.69, 8.862], [2.933, 10.016, 9.233], [9.89, 0.076, 7.609], [10.043, 4.472, 9.944], [3.928, 0.405, 10.163], [0.75, 8.021, 7.625], [9.716, 7.548, 11.354], [1.635, 9.169, 11.7], [2.434, 0.303, 7.921], [7.253, 8.731, 10.349], [8.14, 7.881, 11.387], [2.266, 3.469, 10.737], [3.23, 4.213, 9.71], [5.025, 7.752, 8.446], [9.002, 6.321, 5.217], [6.101, 1.765, 10.12], [10.246, 2.674, 7.759], [8.404, 2.785, 11.661], [6.013, 2.256, 8.592], [1.988, 10.508, 12.568], [3.163, 4.462, 6.998], [10.19, 2.916, 9.396], [1.529, 4.69, 11.614], [6.298, 9.8, 11.048], [3.552, 1.296, 5.677], [1.809, 5.321, 6.696], [3.818, 3.762, 15.683], [9.44, 5.14, 6.245], [1.423, 5.681, 8.249], [2.34, 0.419, 6.311], [10.376, 4.73, 11.538], [8.935, 7.883, 5.577], [7.305, 10.165, 7.163], [1.667, 9.613, 10.132], [9.76, 3.474, 12.332], [4.047, 4.688, 8.39], [1.264, 8.144, 6.076], [5.156, 1.198, 7.695], [0.493, 4.634, 5.975], [6.272, 7.806, 9.469], [6.378, 4.765, 12.621], [8.989, 2.177, 10.232], [9.471, 5.82, 7.723], [0.996, 1.225, 5.906], [10.416, 8.448, 5.172], [9.952, 6.148, 12.149], [2.024, 6.709, 5.829], [6.22, 2.295, 5.567], [6.49, 9.203, 6.114], [7.465, 2.416, 7.883], [5.609, 8.139, 6.97], [10.255, 7.238, 9.858], [2.268, 9.375, 5.789], [1.18, 2.531, 9.979], [5.518, 10.246, 5.38], [4.308, 4.926, 23.89], [10.111, 5.509, 15.522], [6.793, 10.175, 22.123], [8.268, 3.176, 23.509], [9.349, 6.748, 19.842], [5.362, 8.363, 20.223], [2.153, 5.601, 16.849], [1.543, 3.172, 22.124], [4.31, 8.424, 23.887], [6.79, 3.176, 22.127], [9.515, 3.184, 21.922], [4.311, 1.425, 23.887], [2.666, 1.424, 17.002], [5.678, 4.926, 22.417], [4.268, 10.177, 21.93], [8.683, 7.78, 16.011], [4.372, 6.379, 15.119], [1.543, 6.672, 22.126], [1.868, 1.42, 23.937], [9.563, 1.427, 23.876], [2.487, 6.706, 19.346], [0.429, 4.923, 22.409], [3.335, 1.322, 14.504], [7.122, 8.426, 23.938], [1.868, 4.92, 23.939], [5.638, 0.222, 18.0], [3.337, 9.131, 18.405], [6.295, 8.308, 16.839], [9.874, 3.612, 16.036], [0.432, 8.421, 22.406], [4.264, 6.678, 21.931], [6.968, 6.064, 13.392], [7.743, 5.916, 19.186], [0.486, 3.306, 17.798], [6.414, 7.085, 15.019], [8.233, 3.346, 17.421], [4.621, 10.226, 19.636], [0.433, 1.422, 22.406], [7.123, 1.424, 23.937], [8.615, 8.605, 18.84], [5.613, 1.39, 20.372], [9.636, 10.34, 19.803], [4.489, 2.965, 19.834], [1.868, 8.423, 23.937], [0.339, 1.393, 20.296], [6.792, 6.675, 22.127], [1.545, 10.173, 22.121], [1.375, 4.995, 18.651], [-0.04, 6.615, 18.076], [5.276, 4.899, 20.264], [9.561, 4.928, 23.883], [7.212, 1.506, 17.642], [9.563, 8.424, 23.878], [8.269, 6.674, 23.51], [4.263, 3.181, 21.932], [9.516, 6.676, 21.922], [7.121, 4.925, 23.94], [3.014, 3.171, 23.516], [8.269, 10.174, 23.507], [5.68, 1.425, 22.416], [9.519, 10.176, 21.922], [3.015, 10.171, 23.513], [0.272, 8.408, 20.193], [6.796, 4.731, 17.929], [3.215, 1.212, 19.685], [4.41, 6.663, 19.758], [3.015, 6.671, 23.516], [5.681, 8.426, 22.415], [1.554, 1.716, 18.702], [8.186, 0.967, 19.257], [0.146, 5.206, 20.216], [1.504, 8.453, 18.382], [5.452, 8.654, 14.331], [6.084, 3.576, 13.723], [3.23, 1.188, 12.777], [2.668, 3.62, 19.204], [2.603, 2.485, 15.638], [1.05, 8.191, 16.402], [3.813, 5.362, 16.432], [1.046, 2.963, 15.095], [6.314, 1.376, 15.49], [4.763, 10.103, 15.88], [5.725, 3.013, 18.228], [8.65, 2.718, 14.855], [7.11, 2.248, 14.208], [4.758, 5.717, 17.895], [0.665, 10.316, 18.366], [10.255, 7.028, 16.311], [6.807, 5.484, 16.2], [7.889, 8.869, 17.236], [8.243, -0.017, 16.767], [3.285, 6.093, 12.994], [7.727, 1.655, 12.607], [4.916, 0.877, 12.463], [4.971, 5.21, 11.961]]}, "notes_on_the_results": {"known_limit": "Where our DFT code holds a lanthanide's 4f shell in the core, it uses pslibrary's PAW files with an added f projector. That projector was set by agreement with VASP, so a repeat in VASP isn't wholly independent. "}, "run_times": ["melt and quench of 2 cells with the learned potential PET-MAD, 64 runs (167 atoms): 2,354 to 7,652 s each on 4 vCPUs (AMD EPYC, Intel Xeon).", "r²SCAN relaxation in our DFT code, 128 runs (167 atoms): 115 to 1,089 s each on 16 vCPUs (AMD EPYC, Intel Xeon).", "HSE06 single point in our DFT code, 4 runs (167 atoms): 449 to 905 s each on 16 vCPUs (AMD EPYC, Intel Xeon)."]}